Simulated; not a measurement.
{"material": "amorphous Sc₀.₈Al₀.₂O₁.₅ on 4H-SiC", "family": "amorphous insulators on GaN and silicon carbide", "design": {"channel": "4H-SiC", "host": "Sc", "guest": "Al", "share": 0.2, "nitrogen": 0}, "what": "one periodic stack of amorphous Sc₀.₈Al₀.₂O₁.₅ and 4H-SiC(0001), with two interfaces", "formula": "Al8Sc32C120H24O72Si120", "method": "Quenched from the melt with the learned potential PET-MAD, and partly relaxed in r²SCAN with the channel's inner planes held. The barriers use this stack's line-up, HSE06 edges for the channel, and dielectric-dependent PBE0 edges for the vibrating glass. The channel is two mirrored halves, whose backs are capped with hydrogen and face each other across a gap.", "check_against_measurements": {"summary": "Barriers for holes were compared with 18 photoemission values from three groups, mostly of simple oxides on GaN. A change of insulator within one group's values was 0.63 eV off, against 1.03 eV for predicting no change, but among the metal oxides alone it was hardly better than predicting no change. Barriers for electrons failed the same check (1.6 eV off, no better than no change), and oxynitrides, the interface's own dipole and the other properties are unchecked.", "properties": {"barrier for holes": {"bar": "missed, with an error in a change of 0.63 eV, where 0.5 was allowed and predicting no change gives 1.03", "least_change_taken_as_resolved": "0.65 eV"}}, "failed": {"barrier for electrons": "an error in a change of 1.63 eV, against a bar of 0.50 and 1.60 for predicting no change"}}, "known_limit": "Against 12 measured cases on GaN and SiC, ten of this method's conduction edges were within about 0.8 eV, as often high as low. MgO's was about 3 eV too low, and that of an oxide of Al and Ti 1.5 eV too high. So a change in the barrier for electrons between insulators was no better than predicting none.", "caveats": ["By our own rule, a cell is partly crystallised if its cations' strongest Bragg peak is over half a perfect crystal's. Glassy ones have 0.15 to 0.4 of it, and some lie between.", "The hybrid's gaps of these glasses can miss those of real films by about 2 eV either way. Silica's is 9.9 eV against a measured 8.9 (Afanas'ev and Stesmans, 2000), and MgO's barriers on GaN are 2.3 eV for holes and 0.1 for electrons, against a measured 1.2 and 2.8 (Supardan and colleagues, 2019)."], "quench_ps": 14.1, "partly_crystallised": false, "strongest_bragg_peak_of_the_cations": 0.271, "barriers_ev": {"electrons": 0.807, "holes": 2.092}, "r2scan_gap_at_one_k_point_ev": 2.989, "largest_force_left_ev_angstrom": 0.068, "structure_from_learned_potential": {"lattice_angstrom": [[9.228, 5.328, 0.0], [-9.228, 5.328, 0.0], [0.0, 0.0, 43.441]], "sites_fractional": [["Si", 0.9957, 0.5008, 0.6312], ["Si", 0.1677, 0.8371, 0.6325], ["Si", 0.0034, 0.0044, 0.6311], ["Si", 0.1688, 0.3383, 0.6308], ["Si", 0.3294, 0.6681, 0.63], ["Si", 0.3364, 0.1751, 0.6317], ["Si", 0.4982, 0.5028, 0.631], ["Si", 0.6653, 0.8341, 0.6318], ["Si", 0.5018, 0.0021, 0.6323], ["Si", 0.6659, 0.3326, 0.6306], ["Si", 0.831, 0.6655, 0.6318], ["Si", 0.8354, 0.1696, 0.6312], ["C", 0.1635, 0.6692, 0.6168], ["C", 0.3342, 0.0044, 0.6182], ["C", 0.168, 0.1705, 0.6165], ["C", 0.3327, 0.503, 0.6159], ["C", 0.4994, 0.8343, 0.6169], ["C", 0.5007, 0.3372, 0.6165], ["C", 0.6663, 0.6684, 0.6171], ["C", 0.8338, 0.0007, 0.6172], ["C", 0.6677, 0.1668, 0.6164], ["C", 0.8317, 0.5013, 0.6162], ["C", 0.9997, 0.8345, 0.6177], ["C", 0.0012, 0.3364, 0.6169], ["Si", 0.1658, 0.6673, 0.5731], ["Si", 0.3335, 0.0008, 0.5737], ["Si", 0.1669, 0.1673, 0.573], ["Si", 0.3331, 0.5004, 0.5727], ["Si", 0.5002, 0.8336, 0.5732], ["Si", 0.5, 0.3339, 0.573], ["Si", 0.6666, 0.6669, 0.5732], ["Si", 0.8332, 0.9999, 0.5733], ["Si", 0.6668, 0.1664, 0.5731], ["Si", 0.833, 0.5004, 0.5729], ["Si", 1.0, 0.8333, 0.5735], ["Si", 0.0002, 0.3339, 0.5731], ["C", 0.1667, 0.5, 0.5585], ["C", 0.3333, 0.8333, 0.5585], ["C", 0.1667, 1.0, 0.5585], ["C", 0.3333, 0.3333, 0.5585], ["C", 0.5, 0.6667, 0.5585], ["C", 0.5, 0.1667, 0.5585], ["C", 0.6667, 0.5, 0.5585], ["C", 0.8333, 0.8333, 0.5585], ["C", 0.6667, 1.0, 0.5585], ["C", 0.8333, 0.3333, 0.5585], ["C", 0.0, 0.6667, 0.5585], ["C", 0.0, 0.1667, 0.5585], ["Si", 0.1667, 0.5, 0.5149], ["Si", 0.3333, 0.8333, 0.5149], ["Si", 0.1667, 1.0, 0.5149], ["Si", 0.3333, 0.3333, 0.5149], ["Si", 0.5, 0.6667, 0.5149], ["Si", 0.5, 0.1667, 0.5149], ["Si", 0.6667, 0.5, 0.5149], ["Si", 0.8333, 0.8333, 0.5149], ["Si", 0.6667, 1.0, 0.5149], ["Si", 0.8333, 0.3333, 0.5149], ["Si", 0.0, 0.6667, 0.5149], ["Si", 0.0, 0.1667, 0.5149], ["C", 0.1667, 0.6667, 0.5004], ["C", 0.3333, 0.0, 0.5004], ["C", 0.1667, 0.1667, 0.5004], ["C", 0.3333, 0.5, 0.5004], ["C", 0.5, 0.8333, 0.5004], ["C", 0.5, 0.3333, 0.5004], ["C", 0.6667, 0.6667, 0.5004], ["C", 0.8333, 0.0, 0.5004], ["C", 0.6667, 0.1667, 0.5004], ["C", 0.8333, 0.5, 0.5004], ["C", 0.0, 0.8333, 0.5004], ["C", 0.0, 0.3333, 0.5004], ["Si", 0.1667, 0.6667, 0.4569], ["Si", 0.3333, 0.0, 0.4569], ["Si", 0.1667, 0.1667, 0.4569], ["Si", 0.3333, 0.5, 0.4569], ["Si", 0.5, 0.8333, 0.4569], ["Si", 0.5, 0.3333, 0.4569], ["Si", 0.6667, 0.6667, 0.4569], ["Si", 0.8333, 0.0, 0.4569], ["Si", 0.6667, 0.1667, 0.4569], ["Si", 0.8333, 0.5, 0.4569], ["Si", 0.0, 0.8333, 0.4569], ["Si", 0.0, 0.3333, 0.4569], ["C", 1.0, 0.5, 0.4426], ["C", 0.1667, 0.8333, 0.4426], ["C", 0.0, 0.0, 0.4426], ["C", 0.1667, 0.3333, 0.4426], ["C", 0.3333, 0.6667, 0.4426], ["C", 0.3333, 0.1667, 0.4426], ["C", 0.5, 0.5, 0.4426], ["C", 0.6667, 0.8333, 0.4426], ["C", 0.5, 1.0, 0.4426], ["C", 0.6667, 0.3333, 0.4426], ["C", 0.8333, 0.6667, 0.4426], ["C", 0.8333, 0.1667, 0.4426], ["Si", 1.0, 0.5, 0.399], ["Si", 0.1667, 0.8333, 0.399], ["Si", 0.0, 0.0, 0.399], ["Si", 0.1667, 0.3333, 0.399], ["Si", 0.3333, 0.6667, 0.399], ["Si", 0.3333, 0.1667, 0.399], ["Si", 0.5, 0.5, 0.399], ["Si", 0.6667, 0.8333, 0.399], ["Si", 0.5, 1.0, 0.399], ["Si", 0.6667, 0.3333, 0.399], ["Si", 0.8333, 0.6667, 0.399], ["Si", 0.8333, 0.1667, 0.399], ["C", 0.1667, 0.6667, 0.3845], ["C", 0.3333, 0.0, 0.3845], ["C", 0.1667, 0.1667, 0.3845], ["C", 0.3333, 0.5, 0.3845], ["C", 0.5, 0.8333, 0.3845], ["C", 0.5, 0.3333, 0.3845], ["C", 0.6667, 0.6667, 0.3845], ["C", 0.8333, 0.0, 0.3845], ["C", 0.6667, 0.1667, 0.3845], ["C", 0.8333, 0.5, 0.3845], ["C", 0.0, 0.8333, 0.3845], ["C", 0.0, 0.3333, 0.3845], ["H", 0.1667, 0.6667, 0.3598], ["H", 0.3333, 0.0, 0.3598], ["H", 0.1667, 0.1667, 0.3598], ["H", 0.3333, 0.5, 0.3598], ["H", 0.5, 0.8333, 0.3598], ["H", 0.5, 0.3333, 0.3598], ["H", 0.6667, 0.6667, 0.3598], ["H", 0.8333, 0.0, 0.3598], ["H", 0.6667, 0.1667, 0.3598], ["H", 0.8333, 0.5, 0.3598], ["H", 0.0, 0.8333, 0.3598], ["H", 0.0, 0.3333, 0.3598], ["Si", 0.0021, 0.5002, 0.9996], ["Si", 0.1696, 0.834, 0.9987], ["Si", 0.0003, 0.0013, 0.0006], ["Si", 0.1691, 0.3373, 0.0003], ["Si", 0.3352, 0.6668, 0.9996], ["Si", 0.3372, 0.1682, 0.0006], ["Si", 0.4998, 0.5019, 0.9996], ["Si", 0.6678, 0.8353, 0.0008], ["Si", 0.5003, 0.9992, 0.9988], ["Si", 0.6703, 0.3376, 0.9986], ["Si", 0.8332, 0.6674, 0.9993], ["Si", 0.8392, 0.1734, 0.9999], ["C", 0.1683, 0.667, 0.0139], ["C", 0.3347, 0.001, 0.0143], ["C", 0.169, 0.1692, 0.0141], ["C", 0.335, 0.5016, 0.0144], ["C", 0.5003, 0.8335, 0.0145], ["C", 0.5032, 0.3365, 0.0139], ["C", 0.6671, 0.6672, 0.0143], ["C", 0.8344, 0.0033, 0.0146], ["C", 0.6682, 0.1687, 0.0128], ["C", 0.836, 0.502, 0.0139], ["C", 0.0015, 0.8338, 0.0134], ["C", 0.0036, 0.3364, 0.0151], ["Si", 0.1669, 0.6668, 0.0576], ["Si", 0.3335, 0.9999, 0.0577], ["Si", 0.167, 0.1671, 0.0579], ["Si", 0.3337, 0.5005, 0.058], ["Si", 0.4997, 0.8333, 0.0579], ["Si", 0.5009, 0.3341, 0.0577], ["Si", 0.6666, 0.6665, 0.0579], ["Si", 0.8334, 0.0007, 0.058], ["Si", 0.6667, 0.167, 0.0572], ["Si", 0.8338, 0.5003, 0.0576], ["Si", 0.0004, 0.8331, 0.0575], ["Si", 0.0006, 0.3339, 0.0582], ["C", 0.1667, 0.5, 0.0723], ["C", 0.3333, 0.8333, 0.0723], ["C", 0.1667, 1.0, 0.0723], ["C", 0.3333, 0.3333, 0.0723], ["C", 0.5, 0.6667, 0.0723], ["C", 0.5, 0.1667, 0.0723], ["C", 0.6667, 0.5, 0.0723], ["C", 0.8333, 0.8333, 0.0723], ["C", 0.6667, 1.0, 0.0723], ["C", 0.8333, 0.3333, 0.0723], ["C", 0.0, 0.6667, 0.0723], ["C", 0.0, 0.1667, 0.0723], ["Si", 0.1667, 0.5, 0.1159], ["Si", 0.3333, 0.8333, 0.1159], ["Si", 0.1667, 1.0, 0.1159], ["Si", 0.3333, 0.3333, 0.1159], ["Si", 0.5, 0.6667, 0.1159], ["Si", 0.5, 0.1667, 0.1159], ["Si", 0.6667, 0.5, 0.1159], ["Si", 0.8333, 0.8333, 0.1159], ["Si", 0.6667, 1.0, 0.1159], ["Si", 0.8333, 0.3333, 0.1159], ["Si", 0.0, 0.6667, 0.1159], ["Si", 0.0, 0.1667, 0.1159], ["C", 0.1667, 0.6667, 0.1304], ["C", 0.3333, 0.0, 0.1304], ["C", 0.1667, 0.1667, 0.1304], ["C", 0.3333, 0.5, 0.1304], ["C", 0.5, 0.8333, 0.1304], ["C", 0.5, 0.3333, 0.1304], ["C", 0.6667, 0.6667, 0.1304], ["C", 0.8333, 0.0, 0.1304], ["C", 0.6667, 0.1667, 0.1304], ["C", 0.8333, 0.5, 0.1304], ["C", 0.0, 0.8333, 0.1304], ["C", 0.0, 0.3333, 0.1304], ["Si", 0.1667, 0.6667, 0.1739], ["Si", 0.3333, 0.0, 0.1739], ["Si", 0.1667, 0.1667, 0.1739], ["Si", 0.3333, 0.5, 0.1739], ["Si", 0.5, 0.8333, 0.1739], ["Si", 0.5, 0.3333, 0.1739], ["Si", 0.6667, 0.6667, 0.1739], ["Si", 0.8333, 0.0, 0.1739], ["Si", 0.6667, 0.1667, 0.1739], ["Si", 0.8333, 0.5, 0.1739], ["Si", 0.0, 0.8333, 0.1739], ["Si", 0.0, 0.3333, 0.1739], ["C", 1.0, 0.5, 0.1882], ["C", 0.1667, 0.8333, 0.1882], ["C", 0.0, 0.0, 0.1882], ["C", 0.1667, 0.3333, 0.1882], ["C", 0.3333, 0.6667, 0.1882], ["C", 0.3333, 0.1667, 0.1882], ["C", 0.5, 0.5, 0.1882], ["C", 0.6667, 0.8333, 0.1882], ["C", 0.5, 1.0, 0.1882], ["C", 0.6667, 0.3333, 0.1882], ["C", 0.8333, 0.6667, 0.1882], ["C", 0.8333, 0.1667, 0.1882], ["Si", 1.0, 0.5, 0.2318], ["Si", 0.1667, 0.8333, 0.2318], ["Si", 0.0, 0.0, 0.2318], ["Si", 0.1667, 0.3333, 0.2318], ["Si", 0.3333, 0.6667, 0.2318], ["Si", 0.3333, 0.1667, 0.2318], ["Si", 0.5, 0.5, 0.2318], ["Si", 0.6667, 0.8333, 0.2318], ["Si", 0.5, 1.0, 0.2318], ["Si", 0.6667, 0.3333, 0.2318], ["Si", 0.8333, 0.6667, 0.2318], ["Si", 0.8333, 0.1667, 0.2318], ["C", 0.1667, 0.6667, 0.2464], ["C", 0.3333, 0.0, 0.2464], ["C", 0.1667, 0.1667, 0.2464], ["C", 0.3333, 0.5, 0.2464], ["C", 0.5, 0.8333, 0.2464], ["C", 0.5, 0.3333, 0.2464], ["C", 0.6667, 0.6667, 0.2464], ["C", 0.8333, 0.0, 0.2464], ["C", 0.6667, 0.1667, 0.2464], ["C", 0.8333, 0.5, 0.2464], ["C", 0.0, 0.8333, 0.2464], ["C", 0.0, 0.3333, 0.2464], ["H", 0.1667, 0.6667, 0.271], ["H", 0.3333, 0.0, 0.271], ["H", 0.1667, 0.1667, 0.271], ["H", 0.3333, 0.5, 0.271], ["H", 0.5, 0.8333, 0.271], ["H", 0.5, 0.3333, 0.271], ["H", 0.6667, 0.6667, 0.271], ["H", 0.8333, 0.0, 0.271], ["H", 0.6667, 0.1667, 0.271], ["H", 0.8333, 0.5, 0.271], ["H", 0.0, 0.8333, 0.271], ["H", 0.0, 0.3333, 0.271], ["Sc", 0.1657, 0.8588, 0.8818], ["Sc", 0.6036, 0.7122, 0.8157], ["O", 0.6676, 0.3303, 0.6675], ["O", 0.2785, 0.6663, 0.7274], ["Sc", 0.7627, 0.9158, 0.8713], ["O", 0.4795, 0.5016, 0.6686], ["O", 0.8263, 0.1141, 0.7839], ["O", 0.7109, 0.0294, 0.9017], ["Sc", 0.827, 0.0107, 0.9365], ["Sc", 0.2085, 0.0225, 0.7005], ["Sc", 0.1172, 0.1894, 0.8734], ["O", 0.5895, 0.4344, 0.8446], ["Sc", 0.0281, 0.2231, 0.809], ["Al", 0.9509, 0.9006, 0.8209], ["Sc", 0.1865, 0.4971, 0.7618], ["O", 0.9988, 0.0078, 0.963], ["O", 0.7498, 0.3374, 0.7811], ["O", 0.3287, 0.829, 0.9044], ["Sc", 0.4608, 0.6842, 0.6985], ["O", 0.2671, 0.6924, 0.7872], ["O", 0.1796, 0.3412, 0.6692], ["O", 0.8625, 0.1905, 0.9623], ["O", 0.31, 0.9602, 0.8443], ["O", 0.2005, 0.668, 0.8544], ["Sc", 0.5508, 0.2179, 0.7563], ["O", 0.1561, 0.033, 0.8975], ["O", 0.5792, 0.8664, 0.8465], ["O", 0.8777, 0.3577, 0.9085], ["O", 0.0164, 0.1839, 0.9152], ["O", 0.4865, 0.9788, 0.9617], ["O", 0.489, 0.5046, 0.9612], ["O", 0.0235, 0.8072, 0.8426], ["Sc", 0.8144, 0.6025, 0.8622], ["O", 0.9587, 0.603, 0.7244], ["O", 0.1728, 0.3507, 0.962], ["O", 0.9828, 0.6525, 0.7908], ["O", 0.5108, 0.0009, 0.6695], ["O", 0.9428, 0.0398, 0.845], ["O", 0.8491, 0.02, 0.7184], ["Sc", 0.4158, 0.8412, 0.7595], ["O", 0.4075, 0.4962, 0.7229], ["Sc", 0.1779, 0.7697, 0.8183], ["Al", 0.5689, 0.538, 0.7435], ["Sc", 0.0429, 0.4808, 0.8737], ["O", 0.0054, 0.3968, 0.79], ["O", 0.4703, 0.6303, 0.9066], ["O", 0.2206, 0.3406, 0.7842], ["Sc", 0.3986, 0.7285, 0.8728], ["O", 0.8056, 0.8433, 0.9093], ["O", 0.8269, 0.8179, 0.7888], ["Sc", 0.8642, 0.529, 0.9322], ["Sc", 0.5056, 0.3168, 0.9326], ["O", 0.8216, 0.6587, 0.9615], ["O", 0.5805, 0.8442, 0.7859], ["Sc", 0.4043, 0.3966, 0.8113], ["O", 0.1718, 0.8409, 0.6712], ["O", 0.7592, 0.7499, 0.8467], ["O", 0.9764, 0.6489, 0.8959], ["Sc", 0.2302, 0.1521, 0.7641], ["Sc", 0.8517, 0.8462, 0.6955], ["Al", 0.0109, 0.3417, 0.9359], ["Sc", 0.7818, 0.474, 0.698], ["O", 0.6372, 0.1642, 0.8455], ["O", 0.5634, 0.8642, 0.7262], ["O", 0.3364, 0.1958, 0.6697], ["O", 0.6686, 0.5134, 0.9072], ["O", 0.7239, 0.7105, 0.7322], ["O", 0.8241, 0.6619, 0.6702], ["Sc", 0.1682, 0.1385, 0.9357], ["O", 0.0143, 0.3392, 0.7339], ["O", 0.1651, 0.4801, 0.9121], ["O", 0.0138, 0.0095, 0.6694], ["O", 0.6203, 0.4144, 0.7312], ["O", 0.7101, 0.1961, 0.7304], ["O", 0.3428, 0.175, 0.9626], ["Sc", 0.1334, 0.6569, 0.6961], ["O", 0.8881, 0.4787, 0.8433], ["O", 0.3142, 0.6648, 0.6677], ["O", 0.3112, 0.2686, 0.8513], ["Al", 0.3213, 0.5004, 0.9338], ["O", 0.9856, 0.5018, 0.669], ["Sc", 0.0148, 0.2074, 0.7009], ["O", 0.6757, 0.8375, 0.9632], ["Al", 0.8548, 0.2711, 0.7593], ["O", 0.3406, 0.0711, 0.7362], ["O", 0.3331, 0.343, 0.9143], ["O", 0.673, 0.35, 0.9606], ["Al", 0.3367, 0.829, 0.9441], ["O", 0.4166, 0.2424, 0.7883], ["Sc", 0.9191, 0.7245, 0.7547], ["Sc", 0.6909, 0.1935, 0.8896], ["O", 0.0823, 0.0507, 0.7963], ["O", 0.0639, 0.3234, 0.8506], ["Sc", 0.4684, 0.4616, 0.876], ["O", 0.1842, 0.8284, 0.9613], ["O", 0.5105, 0.2078, 0.8956], ["O", 0.5387, 0.5563, 0.7825], ["O", 0.4276, 0.5721, 0.8429], ["Al", 0.3358, 0.3516, 0.6912], ["Sc", 0.6627, 0.6773, 0.9333], ["Sc", 0.6724, 0.0458, 0.6981], ["O", 0.4931, 0.0305, 0.7822], ["Al", 0.8943, 0.4687, 0.8031], ["O", 0.2015, 0.2107, 0.7181], ["Sc", 0.6298, 0.0326, 0.8118], ["Sc", 0.7508, 0.9098, 0.7576], ["O", 0.0258, 0.8937, 0.7268], ["Sc", 0.4493, 0.1747, 0.8487], ["O", 0.8472, 0.1709, 0.6689], ["O", 0.9946, 0.4843, 0.9617], ["O", 0.664, 0.8301, 0.6703], ["O", 0.3362, 0.6659, 0.9609]]}, "structure_after_r2scan": {"lattice_angstrom": [[9.228, 5.328, 0.0], [-9.228, 5.328, 0.0], [0.0, 0.0, 43.441]], "sites_fractional": [["Si", 0.9949, 0.4982, 0.6309], ["Si", 0.1667, 0.8343, 0.6324], ["Si", 0.0019, 0.0014, 0.6311], ["Si", 0.1675, 0.3352, 0.6309], ["Si", 0.329, 0.6659, 0.6299], ["Si", 0.3352, 0.1716, 0.6314], ["Si", 0.4965, 0.4996, 0.6306], ["Si", 0.6643, 0.8311, 0.6317], ["Si", 0.5011, 0.9997, 0.6324], ["Si", 0.665, 0.3307, 0.6306], ["Si", 0.8301, 0.6629, 0.6313], ["Si", 0.8335, 0.1663, 0.6314], ["C", 0.163, 0.6669, 0.6168], ["C", 0.3335, 0.0018, 0.6182], ["C", 0.1668, 0.1679, 0.6166], ["C", 0.3313, 0.5005, 0.6158], ["C", 0.4987, 0.8323, 0.6169], ["C", 0.4997, 0.3345, 0.6164], ["C", 0.665, 0.6657, 0.6171], ["C", 0.8328, 0.9985, 0.6173], ["C", 0.6668, 0.165, 0.6166], ["C", 0.831, 0.499, 0.6161], ["C", 0.999, 0.8324, 0.6177], ["C", 0.9998, 0.3335, 0.6172], ["Si", 0.1657, 0.6669, 0.5731], ["Si", 0.3334, 0.0004, 0.5737], ["Si", 0.1666, 0.1668, 0.573], ["Si", 0.3328, 0.4999, 0.5727], ["Si", 0.5001, 0.8333, 0.5732], ["Si", 0.4998, 0.3335, 0.573], ["Si", 0.6662, 0.6664, 0.5732], ["Si", 0.8329, 0.9995, 0.5734], ["Si", 0.6667, 0.1661, 0.5732], ["Si", 0.8329, 0.4999, 0.5729], ["Si", 0.9999, 0.8329, 0.5735], ["Si", 0.9999, 0.3333, 0.5732], ["C", 0.1667, 0.5, 0.5585], ["C", 0.3333, 0.8333, 0.5585], ["C", 0.1667, 1.0, 0.5585], ["C", 0.3333, 0.3333, 0.5585], ["C", 0.5, 0.6667, 0.5585], ["C", 0.5, 0.1667, 0.5585], ["C", 0.6667, 0.5, 0.5585], ["C", 0.8333, 0.8333, 0.5585], ["C", 0.6667, 1.0, 0.5585], ["C", 0.8333, 0.3333, 0.5585], ["C", 0.0, 0.6667, 0.5585], ["C", 0.0, 0.1667, 0.5585], ["Si", 0.1667, 0.5, 0.5149], ["Si", 0.3333, 0.8333, 0.5149], ["Si", 0.1667, 1.0, 0.5149], ["Si", 0.3333, 0.3333, 0.5149], ["Si", 0.5, 0.6667, 0.5149], ["Si", 0.5, 0.1667, 0.5149], ["Si", 0.6667, 0.5, 0.5149], ["Si", 0.8333, 0.8333, 0.5149], ["Si", 0.6667, 1.0, 0.5149], ["Si", 0.8333, 0.3333, 0.5149], ["Si", 0.0, 0.6667, 0.5149], ["Si", 0.0, 0.1667, 0.5149], ["C", 0.1667, 0.6667, 0.5004], ["C", 0.3333, 0.0, 0.5004], ["C", 0.1667, 0.1667, 0.5004], ["C", 0.3333, 0.5, 0.5004], ["C", 0.5, 0.8333, 0.5004], ["C", 0.5, 0.3333, 0.5004], ["C", 0.6667, 0.6667, 0.5004], ["C", 0.8333, 0.0, 0.5004], ["C", 0.6667, 0.1667, 0.5004], ["C", 0.8333, 0.5, 0.5004], ["C", 0.0, 0.8333, 0.5004], ["C", 0.0, 0.3333, 0.5004], ["Si", 0.1667, 0.6667, 0.4569], ["Si", 0.3333, 0.0, 0.4569], ["Si", 0.1667, 0.1667, 0.4569], ["Si", 0.3333, 0.5, 0.4569], ["Si", 0.5, 0.8333, 0.4569], ["Si", 0.5, 0.3333, 0.4569], ["Si", 0.6667, 0.6667, 0.4569], ["Si", 0.8333, 0.0, 0.4569], ["Si", 0.6667, 0.1667, 0.4569], ["Si", 0.8333, 0.5, 0.4569], ["Si", 0.0, 0.8333, 0.4569], ["Si", 0.0, 0.3333, 0.4569], ["C", 1.0, 0.5, 0.4426], ["C", 0.1667, 0.8333, 0.4426], ["C", 0.0, 0.0, 0.4426], ["C", 0.1667, 0.3333, 0.4426], ["C", 0.3333, 0.6667, 0.4426], ["C", 0.3333, 0.1667, 0.4426], ["C", 0.5, 0.5, 0.4426], ["C", 0.6667, 0.8333, 0.4426], ["C", 0.5, 1.0, 0.4426], ["C", 0.6667, 0.3333, 0.4426], ["C", 0.8333, 0.6667, 0.4426], ["C", 0.8333, 0.1667, 0.4426], ["Si", 1.0, 0.5, 0.399], ["Si", 0.1667, 0.8333, 0.399], ["Si", 0.0, 0.0, 0.399], ["Si", 0.1667, 0.3333, 0.399], ["Si", 0.3333, 0.6667, 0.399], ["Si", 0.3333, 0.1667, 0.399], ["Si", 0.5, 0.5, 0.399], ["Si", 0.6667, 0.8333, 0.399], ["Si", 0.5, 1.0, 0.399], ["Si", 0.6667, 0.3333, 0.399], ["Si", 0.8333, 0.6667, 0.399], ["Si", 0.8333, 0.1667, 0.399], ["C", 0.1667, 0.6667, 0.3845], ["C", 0.3333, 0.0, 0.3845], ["C", 0.1667, 0.1667, 0.3845], ["C", 0.3333, 0.5, 0.3845], ["C", 0.5, 0.8333, 0.3845], ["C", 0.5, 0.3333, 0.3845], ["C", 0.6667, 0.6667, 0.3845], ["C", 0.8333, 0.0, 0.3845], ["C", 0.6667, 0.1667, 0.3845], ["C", 0.8333, 0.5, 0.3845], ["C", 0.0, 0.8333, 0.3845], ["C", 0.0, 0.3333, 0.3845], ["H", 0.1667, 0.6667, 0.3598], ["H", 0.3333, 0.0, 0.3598], ["H", 0.1667, 0.1667, 0.3598], ["H", 0.3333, 0.5, 0.3598], ["H", 0.5, 0.8333, 0.3598], ["H", 0.5, 0.3333, 0.3598], ["H", 0.6667, 0.6667, 0.3598], ["H", 0.8333, 0.0, 0.3598], ["H", 0.6667, 0.1667, 0.3598], ["H", 0.8333, 0.5, 0.3598], ["H", 0.0, 0.8333, 0.3598], ["H", 0.0, 0.3333, 0.3598], ["Si", 0.0013, 0.4981, 0.9996], ["Si", 0.1691, 0.8319, 0.9986], ["Si", 0.9983, 0.9985, 0.0004], ["Si", 0.1678, 0.3348, 0.0004], ["Si", 0.3342, 0.6644, 0.9997], ["Si", 0.3357, 0.1655, 0.0003], ["Si", 0.4979, 0.4991, 0.9994], ["Si", 0.6665, 0.8334, 0.0007], ["Si", 0.4992, 0.9968, 0.9988], ["Si", 0.6687, 0.3349, 0.9984], ["Si", 0.8325, 0.6653, 0.9992], ["Si", 0.8383, 0.1715, 0.0], ["C", 0.1675, 0.6651, 0.0138], ["C", 0.3341, 0.9992, 0.0142], ["C", 0.1677, 0.1667, 0.0138], ["C", 0.3339, 0.4995, 0.0144], ["C", 0.4995, 0.8315, 0.0145], ["C", 0.5018, 0.3343, 0.0136], ["C", 0.666, 0.6652, 0.0139], ["C", 0.8332, 0.0013, 0.0145], ["C", 0.6672, 0.1667, 0.0126], ["C", 0.8349, 0.5, 0.0137], ["C", 0.0009, 0.8319, 0.0132], ["C", 0.0027, 0.3346, 0.0151], ["Si", 0.1667, 0.6663, 0.0575], ["Si", 0.3333, 0.9996, 0.0576], ["Si", 0.1668, 0.1666, 0.0577], ["Si", 0.3335, 0.5002, 0.058], ["Si", 0.4996, 0.8329, 0.0578], ["Si", 0.5006, 0.3337, 0.0576], ["Si", 0.6663, 0.666, 0.0577], ["Si", 0.8331, 0.0004, 0.0579], ["Si", 0.6664, 0.1665, 0.0571], ["Si", 0.8336, 0.4999, 0.0575], ["Si", 0.0003, 0.8328, 0.0574], ["Si", 0.0005, 0.3337, 0.0582], ["C", 0.1667, 0.5, 0.0723], ["C", 0.3333, 0.8333, 0.0723], ["C", 0.1667, 1.0, 0.0723], ["C", 0.3333, 0.3333, 0.0723], ["C", 0.5, 0.6667, 0.0723], ["C", 0.5, 0.1667, 0.0723], ["C", 0.6667, 0.5, 0.0723], ["C", 0.8333, 0.8333, 0.0723], ["C", 0.6667, 1.0, 0.0723], ["C", 0.8333, 0.3333, 0.0723], ["C", 0.0, 0.6667, 0.0723], ["C", 0.0, 0.1667, 0.0723], ["Si", 0.1667, 0.5, 0.1159], ["Si", 0.3333, 0.8333, 0.1159], ["Si", 0.1667, 1.0, 0.1159], ["Si", 0.3333, 0.3333, 0.1159], ["Si", 0.5, 0.6667, 0.1159], ["Si", 0.5, 0.1667, 0.1159], ["Si", 0.6667, 0.5, 0.1159], ["Si", 0.8333, 0.8333, 0.1159], ["Si", 0.6667, 1.0, 0.1159], ["Si", 0.8333, 0.3333, 0.1159], ["Si", 0.0, 0.6667, 0.1159], ["Si", 0.0, 0.1667, 0.1159], ["C", 0.1667, 0.6667, 0.1304], ["C", 0.3333, 0.0, 0.1304], ["C", 0.1667, 0.1667, 0.1304], ["C", 0.3333, 0.5, 0.1304], ["C", 0.5, 0.8333, 0.1304], ["C", 0.5, 0.3333, 0.1304], ["C", 0.6667, 0.6667, 0.1304], ["C", 0.8333, 0.0, 0.1304], ["C", 0.6667, 0.1667, 0.1304], ["C", 0.8333, 0.5, 0.1304], ["C", 0.0, 0.8333, 0.1304], ["C", 0.0, 0.3333, 0.1304], ["Si", 0.1667, 0.6667, 0.1739], ["Si", 0.3333, 0.0, 0.1739], ["Si", 0.1667, 0.1667, 0.1739], ["Si", 0.3333, 0.5, 0.1739], ["Si", 0.5, 0.8333, 0.1739], ["Si", 0.5, 0.3333, 0.1739], ["Si", 0.6667, 0.6667, 0.1739], ["Si", 0.8333, 0.0, 0.1739], ["Si", 0.6667, 0.1667, 0.1739], ["Si", 0.8333, 0.5, 0.1739], ["Si", 0.0, 0.8333, 0.1739], ["Si", 0.0, 0.3333, 0.1739], ["C", 1.0, 0.5, 0.1882], ["C", 0.1667, 0.8333, 0.1882], ["C", 0.0, 0.0, 0.1882], ["C", 0.1667, 0.3333, 0.1882], ["C", 0.3333, 0.6667, 0.1882], ["C", 0.3333, 0.1667, 0.1882], ["C", 0.5, 0.5, 0.1882], ["C", 0.6667, 0.8333, 0.1882], ["C", 0.5, 1.0, 0.1882], ["C", 0.6667, 0.3333, 0.1882], ["C", 0.8333, 0.6667, 0.1882], ["C", 0.8333, 0.1667, 0.1882], ["Si", 1.0, 0.5, 0.2318], ["Si", 0.1667, 0.8333, 0.2318], ["Si", 0.0, 0.0, 0.2318], ["Si", 0.1667, 0.3333, 0.2318], ["Si", 0.3333, 0.6667, 0.2318], ["Si", 0.3333, 0.1667, 0.2318], ["Si", 0.5, 0.5, 0.2318], ["Si", 0.6667, 0.8333, 0.2318], ["Si", 0.5, 1.0, 0.2318], ["Si", 0.6667, 0.3333, 0.2318], ["Si", 0.8333, 0.6667, 0.2318], ["Si", 0.8333, 0.1667, 0.2318], ["C", 0.1667, 0.6667, 0.2464], ["C", 0.3333, 0.0, 0.2464], ["C", 0.1667, 0.1667, 0.2464], ["C", 0.3333, 0.5, 0.2464], ["C", 0.5, 0.8333, 0.2464], ["C", 0.5, 0.3333, 0.2464], ["C", 0.6667, 0.6667, 0.2464], ["C", 0.8333, 0.0, 0.2464], ["C", 0.6667, 0.1667, 0.2464], ["C", 0.8333, 0.5, 0.2464], ["C", 0.0, 0.8333, 0.2464], ["C", 0.0, 0.3333, 0.2464], ["H", 0.1667, 0.6667, 0.271], ["H", 0.3333, 0.0, 0.271], ["H", 0.1667, 0.1667, 0.271], ["H", 0.3333, 0.5, 0.271], ["H", 0.5, 0.8333, 0.271], ["H", 0.5, 0.3333, 0.271], ["H", 0.6667, 0.6667, 0.271], ["H", 0.8333, 0.0, 0.271], ["H", 0.6667, 0.1667, 0.271], ["H", 0.8333, 0.5, 0.271], ["H", 0.0, 0.8333, 0.271], ["H", 0.0, 0.3333, 0.271], ["Sc", 0.1644, 0.8469, 0.8824], ["Sc", 0.6105, 0.6933, 0.8177], ["O", 0.6667, 0.3299, 0.6676], ["O", 0.2741, 0.6451, 0.7273], ["Sc", 0.7703, 0.9234, 0.8713], ["O", 0.4757, 0.4956, 0.6684], ["O", 0.8212, 0.0935, 0.7847], ["O", 0.7151, 0.0384, 0.9001], ["Sc", 0.8203, 0.0095, 0.9363], ["Sc", 0.2064, 0.0166, 0.7004], ["Sc", 0.1302, 0.193, 0.8745], ["O", 0.6116, 0.4744, 0.8419], ["Sc", 0.0258, 0.2085, 0.8099], ["Al", 0.9506, 0.8914, 0.822], ["Sc", 0.1739, 0.4781, 0.7617], ["O", 0.993, 0.0025, 0.9628], ["O", 0.7417, 0.3145, 0.7821], ["O", 0.3289, 0.8218, 0.9044], ["Sc", 0.4569, 0.6668, 0.698], ["O", 0.2572, 0.6688, 0.7873], ["O", 0.1771, 0.3352, 0.6694], ["O", 0.8621, 0.1885, 0.9623], ["O", 0.306, 0.9433, 0.8434], ["O", 0.2, 0.6582, 0.855], ["Sc", 0.5466, 0.2002, 0.7568], ["O", 0.1566, 0.025, 0.897], ["O", 0.5823, 0.8561, 0.847], ["O", 0.8786, 0.3542, 0.9086], ["O", 0.0154, 0.1777, 0.915], ["O", 0.4855, 0.9755, 0.9616], ["O", 0.4846, 0.4989, 0.9607], ["O", 0.0248, 0.7941, 0.8422], ["Sc", 0.8218, 0.6042, 0.8614], ["O", 0.9618, 0.5975, 0.7242], ["O", 0.1711, 0.3465, 0.9619], ["O", 0.974, 0.6302, 0.7914], ["O", 0.5102, 0.9967, 0.6696], ["O", 0.9559, 0.0415, 0.8454], ["O", 0.8466, 0.0065, 0.7189], ["Sc", 0.4145, 0.8141, 0.7605], ["O", 0.4088, 0.4801, 0.7227], ["Sc", 0.1727, 0.7511, 0.8183], ["Al", 0.5699, 0.5234, 0.7435], ["Sc", 0.0443, 0.4713, 0.8743], ["O", 0.9967, 0.3761, 0.7909], ["O", 0.4689, 0.6205, 0.9067], ["O", 0.2177, 0.327, 0.7837], ["Sc", 0.3998, 0.7182, 0.8729], ["O", 0.7986, 0.8418, 0.9092], ["O", 0.8297, 0.805, 0.7889], ["Sc", 0.8623, 0.5237, 0.9323], ["Sc", 0.5026, 0.3082, 0.932], ["O", 0.8203, 0.6551, 0.9613], ["O", 0.5777, 0.8219, 0.7869], ["Sc", 0.3996, 0.39, 0.8109], ["O", 0.1694, 0.8355, 0.6711], ["O", 0.779, 0.7644, 0.8466], ["O", 0.9779, 0.6453, 0.8962], ["Sc", 0.2285, 0.1426, 0.7646], ["Sc", 0.8524, 0.8371, 0.6957], ["Al", 0.0103, 0.3375, 0.9364], ["Sc", 0.7839, 0.4741, 0.6974], ["O", 0.628, 0.1516, 0.8429], ["O", 0.5605, 0.842, 0.7265], ["O", 0.3341, 0.1893, 0.6696], ["O", 0.6691, 0.5099, 0.9072], ["O", 0.7267, 0.6949, 0.732], ["O", 0.8238, 0.6581, 0.6697], ["Sc", 0.1626, 0.1272, 0.9358], ["O", 0.002, 0.3209, 0.7343], ["O", 0.1654, 0.4728, 0.9122], ["O", 0.0107, 0.0042, 0.6695], ["O", 0.6231, 0.4001, 0.732], ["O", 0.697, 0.1643, 0.7327], ["O", 0.3399, 0.1704, 0.9623], ["Sc", 0.1351, 0.6507, 0.6957], ["O", 0.8815, 0.46, 0.8447], ["O", 0.3147, 0.6615, 0.6676], ["O", 0.324, 0.2664, 0.8511], ["Al", 0.3211, 0.4925, 0.9342], ["O", 0.9844, 0.499, 0.6688], ["Sc", 0.0092, 0.1952, 0.7004], ["O", 0.6731, 0.835, 0.963], ["Al", 0.8458, 0.2488, 0.7602], ["O", 0.3386, 0.0689, 0.7366], ["O", 0.3284, 0.3332, 0.9135], ["O", 0.67, 0.3462, 0.9603], ["Al", 0.3362, 0.824, 0.9444], ["O", 0.4134, 0.2242, 0.7922], ["Sc", 0.9194, 0.7135, 0.7554], ["Sc", 0.6926, 0.2004, 0.8864], ["O", 0.0815, 0.037, 0.7963], ["O", 0.0722, 0.3197, 0.8506], ["Sc", 0.4769, 0.4568, 0.8759], ["O", 0.1846, 0.8262, 0.9612], ["O", 0.5137, 0.2144, 0.8928], ["O", 0.5382, 0.5431, 0.782], ["O", 0.4236, 0.5643, 0.8436], ["Al", 0.3321, 0.3415, 0.6909], ["Sc", 0.6618, 0.6736, 0.9337], ["Sc", 0.6669, 0.0262, 0.6981], ["O", 0.4805, 0.0034, 0.782], ["Al", 0.885, 0.4475, 0.8043], ["O", 0.196, 0.2004, 0.718], ["Sc", 0.6234, 0.0125, 0.8113], ["Sc", 0.7486, 0.8931, 0.7583], ["O", 0.0255, 0.8842, 0.7268], ["Sc", 0.4358, 0.1512, 0.8438], ["O", 0.842, 0.1627, 0.6694], ["O", 0.9939, 0.4813, 0.9616], ["O", 0.6629, 0.8253, 0.6703], ["O", 0.3356, 0.662, 0.9609]]}, "definitions": "The barrier for holes is the channel's valence edge less the insulator's, and that for electrons is the insulator's conduction edge less the channel's. By our own rule, the glass's valence edge passes over one filled level for every 20 anions, which in oxides usually puts it 0.2 to 0.7 eV under the highest, and with nitrogen can put it further. Its conduction edge passes over up to as many empty levels that are spread over fewer than ten atoms.", "run_times": ["r²SCAN and HSE06 on the channel's crystal (8 atoms): 8 s on 16 vCPUs (Intel Xeon).", "melt, quench and vibrations of the glass with PET-MAD, 6 runs (110 atoms): 2,242 to 2,596 s each on 4 vCPUs (AMD EPYC).", "r²SCAN relaxation of the glass in the DFT code, 6 runs (110 atoms): 73 to 520 s each on 16 vCPUs (AMD EPYC, Intel Xeon).", "levels of the glass in the DFT code, once with HSE06 and twice with dielectric-dependent PBE0, 6 runs (110 atoms): 226 to 497 s each on 16 vCPUs (AMD EPYC, Intel Xeon).", "melt and quench of the insulator on the channel with PET-MAD, 10 runs (280 atoms): 595 to 3,584 s each on 16 vCPUs (AMD EPYC, Intel Xeon).", "r²SCAN relaxation of the stack in the DFT code, 10 runs (376 atoms): 177 to 753 s each on 16 vCPUs (AMD EPYC, Intel Xeon)."]}